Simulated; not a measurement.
{"formula": "Gd6MoO12", "space_group": "R-3", "property": "Raman spectrum", "method": {"name": "harmonic modes at Γ, from force constants by displacements in r²SCAN, and Raman tensors by perturbation theory in PBEsol, with Placzek's formula for a powder's areas at 532 nm and 300 K, off resonance", "program": "The DFT code, with our own scripts for the modes, their symmetries and their areas", "known_error": "In our tests on 11 magnets with a gap, ten of them with a U, half of 62 measured Raman lines were met within 1.2%, and nine in ten within 3.8%."}, "notes": ["Strongest means of largest area. Widths aren't calculated, and a narrow line may stand taller.", "At third order the DFT code takes a magnet only in a GGA without a U, whose gap is usually far too narrow, and the response may then be several times too large. So the lines' areas, the permittivity and any longitudinal frequency are unsettled, and nothing that rests on them counts as a value.", "Only a few kinds of bond are examined in naming a mode's motion, so it may also stretch others.", "Scattering by magnons is left out.", "The remaining notes are on the crystal's structure and ground state.", "The gap in r²SCAN is typically 20 to 30% too narrow, by our tests.", "r²SCAN can choose the wrong magnetic order, or give one to a crystal that really has none."], "caution": "Some of these results are doubtful; see the notes after them.", "structure": {"cell": {"a": 9.884, "c": 9.473}, "sites": [["Gd", "18f", 0.0445, 0.2563, 0.6447], ["Mo", "3a", 0, 0, 0], ["O", "18f", 0.0342, 0.2243, 0.4014], ["O", "18f", 0.0392, 0.1812, 0.8895]], "relaxed_in": "r²SCAN", "starting_structure": "a guess, made by putting other elements into another crystal's structure, and relaxing or resizing it with learned potentials"}, "values": {"lines_allowed_by_symmetry": 18, "strongest_line_cm-1": null, "strongest_line_percent_of_area": null, "strongest_line_efficiency_1e-9_per_cm_per_sr": null, "total_efficiency_1e-9_per_cm_per_sr": null, "lines": [{"frequency_cm-1": 84, "symmetry": "Eg", "area_percent_of_strongest": null, "kinetic_energy_and_motion": "Gd 94%"}, {"frequency_cm-1": 109, "symmetry": "Ag", "area_percent_of_strongest": null, "kinetic_energy_and_motion": "Gd 98%"}, {"frequency_cm-1": 120, "symmetry": "Eg", "area_percent_of_strongest": null, "kinetic_energy_and_motion": "Gd 97%"}, {"frequency_cm-1": 127, "symmetry": "Ag", "area_percent_of_strongest": null, "kinetic_energy_and_motion": "Gd 97%"}, {"frequency_cm-1": 164, "symmetry": "Ag", "area_percent_of_strongest": null, "kinetic_energy_and_motion": "Gd 87%"}, {"frequency_cm-1": 189, "symmetry": "Eg", "area_percent_of_strongest": null, "kinetic_energy_and_motion": "Gd 55%, O 45%"}, {"frequency_cm-1": 232, "symmetry": "Eg", "area_percent_of_strongest": null, "kinetic_energy_and_motion": "O 56%, Gd 44%"}, {"frequency_cm-1": 238, "symmetry": "Ag", "area_percent_of_strongest": null, "kinetic_energy_and_motion": "O 85%, Gd 15%; turns MoO₆ groups"}, {"frequency_cm-1": 321, "symmetry": "Eg", "area_percent_of_strongest": null, "kinetic_energy_and_motion": "O 96%; stretches Gd–O"}, {"frequency_cm-1": 337, "symmetry": "Ag", "area_percent_of_strongest": null, "kinetic_energy_and_motion": "O 100%; stretches Gd–O"}, {"frequency_cm-1": 364, "symmetry": "Eg", "area_percent_of_strongest": null, "kinetic_energy_and_motion": "O 96%; stretches Gd–O"}, {"frequency_cm-1": 400, "symmetry": "Ag", "area_percent_of_strongest": null, "kinetic_energy_and_motion": "O 100%; bends MoO₆ groups"}, {"frequency_cm-1": 423, "symmetry": "Eg", "area_percent_of_strongest": null, "kinetic_energy_and_motion": "O 99%; bends MoO₆ groups"}, {"frequency_cm-1": 439, "symmetry": "Ag", "area_percent_of_strongest": null, "kinetic_energy_and_motion": "O 99%; stretches Gd–O"}, {"frequency_cm-1": 506, "symmetry": "Ag", "area_percent_of_strongest": null, "kinetic_energy_and_motion": "O 99%; stretches Gd–O"}, {"frequency_cm-1": 532, "symmetry": "Eg", "area_percent_of_strongest": null, "kinetic_energy_and_motion": "O 100%; stretches Mo–O antisymmetrically"}, {"frequency_cm-1": 620, "symmetry": "Eg", "area_percent_of_strongest": null, "kinetic_energy_and_motion": "O 99%; stretches Gd–O"}, {"frequency_cm-1": 747, "symmetry": "Ag", "area_percent_of_strongest": null, "kinetic_energy_and_motion": "O 100%; stretches Mo–O symmetrically"}], "optical_modes_by_where_symmetry_allows_them": {"Raman": "9Ag + 9Eg", "infrared": "9Au + 9Eu"}, "mean_electronic_permittivity_in_PBEsol": null}, "ground_state": {"method": "r²SCAN", "program": "dft", "energy_above_hull_meV_per_atom": 0, "magnetic_order": "antiferromagnetic"}, "notes_on_the_results": {"notes": ["By the unsettled areas, the line of largest area, at 747 cm⁻¹ and of symmetry Ag, has an efficiency of 1132 × 10⁻⁹ per cm and steradian, and 43% of the area of all the lines. Together, they have 2620 × 10⁻⁹ per cm and steradian.", "In the vibration at 747 cm⁻¹, with the largest move of an atom taken as 0.1 Å, the first-order changes of length include +0.10 Å for Mo–O (1.94 Å long) and −0.08 to 0.00 Å for Gd–O (2.22 to 2.46 Å long, and changing most at 2.43).", "For the three strongest lines by the unsettled areas, the sites with at least 15% of the kinetic energy are: O2 (100%) in the Ag line at 747 cm⁻¹; O2 (91%) in the Eg line at 423 cm⁻¹; O1 (92%) in the Eg line at 364 cm⁻¹. An element's sites are numbered in the structure's order.", "With a least direct gap of only 2.17 eV in PBEsol, the Raman strengths are rough, and in our test a gap of 1.2 eV gave ZnO the wrong strongest line. They grow fast as a gap narrows, so any error in the gap shows in them, and a laser of 2.33 eV that is near the real gap, or above it, gives other strengths, by resonance.", "A separate calculation of its harmonic spectrum, by frozen waves, found no imaginary mode at its own wavevectors."]}, "run_times": {"this_property": ["r²SCAN finite-difference Γ-point phonons with their ground state (19 atoms, 4×4×4 k-mesh, spin-polarised): 18 min on 16 vCPUs (AMD EPYC).", "PBEsol single point (19 atoms, 54 k-points, spin-polarised): 22 s on 4 vCPUs (AMD EPYC).", "PBEsol single point (19 atoms, 160 k-points, spin-polarised): 17 s on 16 vCPUs (AMD EPYC).", "PBEsol DFPT Raman tensors and χ⁽²⁾ with their ground state (19 atoms, 4×4×4 k-mesh, 4×4×4 k-mesh for the field's response in a reduced basis, spin-polarised): 14 min on 16 vCPUs (AMD EPYC).", "PBEsol single point with band energies, 3 runs (19 atoms, 160 k-points, spin-polarised): from 20 s (bands at 15 k-points) to 28 s (bands at 63 k-points) on 16 vCPUs (AMD EPYC), summing to 75 s.", "Together these used 9.1 vCPU-hours."]}}